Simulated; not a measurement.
{"formula": "As2Te3", "space_group": "R-3m", "property": "dielectric response", "method": {"name": "r²SCAN perturbation theory for the field, and r²SCAN+rVV10 finite displacements for the vibrations, at 0 K", "program": "dft", "known_error": "In our tests against measurements, in r²SCAN, electronic permittivities of main-group and closed-shell compounds were typically 4% too high (65 crystals)."}, "notes": ["The indices and the reflectance, at normal incidence, hold well below the gap and above the vibrations, and the polarisability is by Clausius and Mossotti's relation. A single permittivity is a mean over directions, and the single index and the reflectance follow from the mean electronic permittivity. The principal indices are listed lowest first, and the birefringence is their spread.", "Tensors have x along a and y in the plane of a and b, and a Born tensor is that of the atom at its site's listed position, with a row for each direction of the field. An element's sites are numbered in the structure's order.", "The listed frequencies are harmonic, at Γ and transverse, with each degenerate set given once. Stability away from Γ wasn't calculated.", "The remaining notes are on the crystal's structure and ground state.", "A real form can lie above another if it is made at high pressure or temperature. DFT can also misrank two forms, as r²SCAN puts rutile above anatase, and hcp Co above bcc.", "The ground state's two gaps alone don't show whether spin–orbit coupling has inverted the bands."], "caution": "Some of these results are doubtful; see the notes after them.", "structure": {"cell": {"a": 4.048, "c": 29.963}, "sites": [["As", "6c", 0, 0, 0.3949], ["Te", "3a", 0, 0, 0], ["Te", "6c", 0, 0, 0.2188]], "relaxed_in": "r²SCAN+rVV10", "starting_structure": "a calculated one from the Materials Project"}, "values": {"static_permittivity": null, "electronic_permittivity": 49.8, "ionic_permittivity": null, "refractive_index": 7.06, "principal_refractive_indices": [5.572, 7.691, 7.691], "birefringence": 2.119, "reflectance_below_the_gap": 0.565, "electronic_polarisability_Å3_per_formula_unit": 31.9, "static_permittivity_tensor": null, "electronic_permittivity_tensor": [[59.1, 0, 0], [0, 59.1, 0], [0, 0, 31.0]], "born_charges_e": [{"site": "As", "mean": 7.9, "tensor": [[10.33, 0, 0], [0, 10.33, 0], [0, 0, 3.04]]}, {"site": "Te1", "mean": -6.81, "tensor": [[-7.88, 0, 0], [0, -7.88, 0], [0, 0, -4.65]]}, {"site": "Te2", "mean": -4.5, "tensor": [[-6.39, 0, 0], [0, -6.39, 0], [0, 0, -0.72]]}], "infrared_active_frequencies_cm-1": [15, 109, 120, 179], "permittivity_that_each_adds": null, "other_optical_frequencies_cm-1": [56, 78, 134, 206], "highest_polar_longitudinal_frequency_cm-1": 188}, "measured": ["Measured: highest zone-centre phonon 198.3 cm⁻¹ (powder, 295 K, Raman scattering).", "Measured on As2Te3 (phase not stated): refractive index 3.8 (film, wavelength 1-8 um)."], "ground_state": {"method": "r²SCAN+rVV10", "program": "dft", "energy_above_hull_meV_per_atom": 17, "magnetic_order": "none"}, "notes_on_the_results": {"notes": ["The static permittivity is too unsure to count as a result. A polar vibration, at 15 cm⁻¹, is too near zero to tell whether the crystal would distort, since for such a vibration a real frequency under 20 cm⁻¹ can't be told from an imaginary one. As calculated, the static permittivity would be 6194 in the plane of a and b and 37.5 along c, with a mean of 4142. The polar vibrations' mean frequency, weighted by what each adds and taken over inverse squares, is only roughly 15 cm⁻¹.", "The lowest optical vibration's kinetic energy is 72% As and 28% Te, and the highest one's 75% As and 25% Te.", "Spin–orbit coupling may invert the bands, and these values, which leave it out, could then be far off.", "With so narrow a gap the electronic permittivity can be far off.", "The structure's symmetry forbids piezoelectricity.", "The remaining notes are on the crystal's structure and ground state.", "The crystal lies 17 meV per atom above another structure of this formula, a measured one (COD 9017478) in space group C2/m, whose strongest bonds, judged by their lengths, form chains.", "In r²SCAN+rVV10, a gap as narrow as this crystal's is often half the real one, or less."]}, "run_times": {"this_property": ["r²SCAN+rVV10 finite-difference Γ-point phonons with their ground state, 2 runs (5 atoms): 2.0 min (1,250 k-points) and 2.5 min (338 k-points) on 16 vCPUs.", "r²SCAN DFPT permittivity and Born charges with their ground state, 2 runs (5 atoms): 42 min (338 k-points, 16,184-point k-mesh for the field's response in a reduced basis) and 52 min (1,250 k-points, 10,000-point k-mesh for the field's response in a reduced basis) on 32 vCPUs.", "Together these used 51 vCPU-hours."]}}